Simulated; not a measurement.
{"formula": "CsAlH4", "space_group": "Pnma", "property": "Seebeck coefficient against doping and temperature", "of": {"carriers": "holes"}, "method": {"name": "Boltzmann equation at a constant relaxation time, on r²SCAN's bands with spin–orbit coupling", "program": "The DFT code and BoltzTraP2 26.3.1", "known_error": "In our only tests with gaps over 1 eV in r²SCAN, on three oxides and TiCoSb, whose gaps reach 2.2 eV, it fell short of all 14 measured coefficients, typically by a third. Our checks add no k-points between the lines that a note describes, so a value can occasionally be off by several times what they show, above all where many bands cross near an edge, as in a supercell."}, "notes": ["Each mass is that of one parabolic band with as many holes and the same conductivity or Seebeck coefficient.", "The values without an axis are for grains of all orientations side by side.", "While one sign of carrier conducts, the coefficient depends on how the relaxation time changes with energy, and not on its length. The second set of values has scattering in proportion to the density of states, which in doped crystals missed measurements by more, nearly always falling short, and sometimes had the wrong sign.", "Doping only moves the Fermi level in the static crystal's bands, which is crude at 10²¹ per cm³. Phonon drag and polarons are left out, and whether the crystal can be so doped or so heated isn't calculated.", "The remaining notes are on the crystal's structure and ground state.", "The gap in r²SCAN is typically 20 to 30% too narrow, by our tests."], "caution": "Some of these results are doubtful; see the notes after them.", "structure": {"cell": {"a": 9.949, "b": 6.029, "c": 7.882}, "sites": [["Cs", "4c", 0.1809, 0.25, 0.1621], ["Al", "4c", 0.065, 0.25, 0.6847], ["H", "4c", 0.1902, 0.25, 0.5521], ["H", "4c", 0.4194, 0.25, 0.9088], ["H", "8d", 0.0785, 0.0324, 0.8064]], "relaxed_in": "r²SCAN", "starting_structure": "a calculated one from the Materials Cloud three-dimensional crystals database, as copied in the data set Massive Atomic Diversity"}, "values": {"net_doping_per_cm3": [1e+18, 1e+19, 1e+20, 1e+21], "seebeck_coefficient_microvolt_per_K": {"300 K": [785, 586, 388, 192], "600 K": [834, 636, 438, 238], "900 K": [862, 664, 465, 266]}, "seebeck_coefficient_with_scattering_by_density_of_states_microvolt_per_K": {"300 K": [759, 561, 364, 176], "600 K": [824, 626, 428, 230], "900 K": [856, 657, 459, 260]}, "seebeck_coefficient_by_axis_microvolt_per_K": {"a": {"300 K": [770, 572, 374, 180], "600 K": [840, 641, 443, 246], "900 K": [873, 675, 476, 278]}, "b": {"300 K": [788, 590, 392, 196], "600 K": [831, 633, 434, 234], "900 K": [855, 657, 458, 258]}, "c": {"300 K": [789, 591, 392, 193], "600 K": [836, 638, 439, 240], "900 K": [866, 668, 469, 270]}}, "conductivity_over_relaxation_time_1e18_per_ohm_m_s": {"300 K": [0.005, 0.05, 0.49, 4.6], "600 K": [0.0035, 0.035, 0.35, 3.3], "900 K": [0.0027, 0.027, 0.27, 2.6]}, "conductivity_over_relaxation_time_by_axis_1e18_per_ohm_m_s": {"a": {"300 K": [0.0033, 0.033, 0.32, 2.9], "600 K": [0.0022, 0.022, 0.22, 2.1], "900 K": [0.0018, 0.018, 0.18, 1.7]}, "b": {"300 K": [0.0077, 0.077, 0.76, 7.2], "600 K": [0.0055, 0.055, 0.54, 5.2], "900 K": [0.0041, 0.041, 0.41, 3.9]}, "c": {"300 K": [0.004, 0.04, 0.4, 3.8], "600 K": [0.0029, 0.029, 0.29, 2.7], "900 K": [0.0022, 0.022, 0.22, 2.1]}}, "fermi_level_below_the_valence_band_top_eV": {"300 K": [-0.18, -0.12, -0.06, 0.01], "600 K": [-0.41, -0.29, -0.17, -0.05], "900 K": [-0.66, -0.48, -0.3, -0.12]}, "conductivity_mass_in_electron_masses": {"300 K": [5.7, 5.7, 5.7, 6.1], "600 K": [8.0, 8.0, 8.0, 8.4], "900 K": [10, 10, 10, 11]}, "seebeck_mass_in_electron_masses": {"300 K": [9.5, 9.5, 9.5, 8.9], "600 K": [7.0, 7.0, 7.0, 6.6], "900 K": [5.8, 5.8, 5.8, 5.6]}, "highest_power_factor_over_relaxation_time_1e10_W_per_m_K2_s": {"300 K": 17, "600 K": 19, "900 K": 18}, "doping_at_that_power_factor_per_cm3": {"300 K": 1e+21, "600 K": 1e+21, "900 K": 1e+21}, "seebeck_coefficient_at_that_power_factor_microvolt_per_K": {"300 K": 192, "600 K": 238, "900 K": 266}, "gap_of_these_bands_eV": 5.51}, "ground_state": {"method": "r²SCAN", "program": "dft", "energy_above_hull_meV_per_atom": 0, "magnetic_order": "none"}, "notes_on_the_results": {"notes": ["The holes are so heavy that they may hop rather than move in bands, which the calculation assumes.", "The bands have a gap of 5.51 eV, against a gap of 5.51 eV without spin–orbit coupling.", "Within 0.3 eV of their top, the valence bands have maxima at a point near k = (0, 0.27, 0.31) (2 valleys), at Γ (one valley, 0.02 eV lower), at a point near k = (0, 0.25, 0.5) (2 valleys, 0.03 eV lower), at a point near k = (0, 0.13, 0) (2 valleys, 0.06 eV lower) and further off at other points. Here k is in the reciprocal axes of the conventional cell. Valleys with a barrier of under 15 meV between them count as one. Where two bands cross, the interpolation can make the crossing look like a valley.", "The sums count the calculated bands' states within 1.2 eV of the band edges, with BoltzTraP2's limit on the Fermi function's argument (fd._FD_XMAX) set to 60. For the second set, our script finds the mean squared velocity at each energy in bins of 0.005 meV, on up to eight randomly shifted k-meshes.", "BoltzTraP2 interpolated the bands from 927 k-points that symmetry leaves distinct, and misses further points near the edges by about 1 meV. The crystal's lattice planes lie up to 9.9 Å apart, so each k-point near a band edge was put on a line of 16 across the zone, at right angles to those planes. As a check, the sums were repeated with lines of half as many, and with a Fourier series that is smoother from one line to the next, each time with other random shifts. That changes the given tables of Seebeck coefficients and conductivities by 2% or less, with a coefficient's size taken as at least 86 μV/K and at most 500.", "The highest power factor is sought among the dopings of 10¹⁷ to 10²¹ per cm³ that give the coefficient the carriers' own sign, and leave the Fermi level within 0.5 eV of the gap. At 300, 600 and 900 K it is still rising at one of those limits."]}, "run_times": {"this_property": ["r²SCAN+SOC single point with band energies, 3 runs (24 atoms, 24 k-points): from 14 s (bands at 24 k-points) to 75 s (bands at 124 k-points) on 16 vCPUs (Intel Xeon), summing to 2.1 min.", "r²SCAN+SOC single point with band energies, 3 runs (24 atoms, 24 k-points): from 1.7 min to 3.7 min (both of those: bands at 246 k-points) on 16 vCPUs (Intel Xeon), summing to 7.8 min.", "BoltzTraP2, band interpolation and Boltzmann transport, 3 runs (24 atoms, 20 bands): from 22 s to 24 s (both of those: 927 irreducible k-points) on 4 vCPUs (Intel Xeon), summing to 69 s.", "BoltzTraP2, band interpolation and search for valleys (24 atoms, 20 bands, 194 irreducible k-points): 3 s on 4 vCPUs (Intel Xeon).", "Together these used 2.7 vCPU-hours."]}}